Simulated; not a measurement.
{"formula": "CsTl2PBr6", "space_group": "R3m", "property": "refractive index and optical absorption", "method": {"name": "r²SCAN+rVV10 by independent particles, moved to HSE06's gap, without excitons, local fields, phonons or spin–orbit coupling", "program": "dft", "known_error": "In our tests on 54 crystals with direct gaps over 1.2 eV, it missed the refractive index measured below the gap by 3% on average, while Abbe numbers were about a quarter too high, and absorption near the edge was often only half the measured."}, "notes": ["The onsets share the error of HSE06's gap. In our tests on ten halides of Tl or Pb, HSE06 without spin–orbit coupling missed the measured gap by 0.3 eV on average, either way.", "In our tests on five halides of Tl or Pb, HSE06's gap with the coupling was 0.4 to 1.0 eV narrower than the measured one.", "Coordinates of k are in the reciprocal axes of the conventional cell.", "The remaining notes are on the crystal's structure and ground state.", "Without spin–orbit coupling, the gap in r²SCAN+rVV10 of a halide of Tl or Pb is typically about 10% too narrow.", "With spin–orbit coupling a gap in r²SCAN+rVV10 is usually too narrow, so it needn't be nearer the real one than the gap without."], "caution": "Some of these results are doubtful; see the notes after them.", "structure": {"cell": {"a": 7.55, "c": 22.75}, "sites": [["Cs", "3a", 0, 0, 0], ["Tl", "3a", 0, 0, 0.2334], ["Tl", "3a", 0, 0, 0.7602], ["P", "3a", 0, 0, 0.4047], ["Br", "9b", 0.1682, 0.8318, 0.3277], ["Br", "9b", 0.1774, 0.8226, 0.1287]], "relaxed_in": "r²SCAN+rVV10", "starting_structure": "a calculated one from the Alexandria database"}, "values": {"refractive_index_at_long_wavelengths": 2.18, "electronic_permittivity": 4.75, "refractive_index_at_589_nm": 2.36, "refractive_index_at_589_nm_by_polarisation": {"across c": 2.33, "along c": 2.43}, "birefringence_at_long_wavelengths": 0.069, "birefringence_at_589_nm": 0.097, "abbe_number": 7.2, "onset_of_direct_absorption_at_1_per_μm_eV": 3.15, "onset_above_band_gap_eV": 0.26, "onset_of_direct_absorption_at_10_per_μm_eV": 3.18, "direct_absorption_at_589_nm_per_μm": 0, "efficiency_of_an_ideal_solar_cell_0.5_μm_thick_by_direct_absorption_percent": 2.8}, "ground_state": {"method": "r²SCAN+rVV10", "program": "dft", "energy_above_hull_meV_per_atom": 92, "magnetic_order": "none"}, "notes_on_the_results": {"notes": ["Every transition is moved up by 0.47 eV, which makes the least direct gap 3.15 eV, as in HSE06. The band gap in HSE06 is 2.90 eV, and without phonons nothing is absorbed between the two.", "The transition across r²SCAN+rVV10's least direct gap, at a point near k = (0.24, 0, 1.42), is allowed: its Kane energy 2|p|²/m is 1.79 eV, as a mean over polarisations (1.5 across c and 2.4 along c).", "Up to 10 eV, the mean ε₂, smoothed by 0.1 eV, has peaks of 7.4 at 3.6 eV and 5.1 at 5.9 eV.", "Sunlight (AM1.5G) offers 2.5 mA/cm² above the band gap of 2.90 eV, of which a film 500 nm thick on a mirror, with no reflection at its front, absorbs 1.2 by direct transitions. With only the radiative loss of a perfect absorber with that gap, a film's efficiency would be 2.8%.", "Spin–orbit coupling, which is left out, narrows the least direct gap by 0.24 eV, and may move the onsets by as much.", "The remaining notes are on the crystal's structure and ground state.", "The crystal's relaxation began in space group R3 with 10 atoms in the primitive cell, and ended within 0.03 Å of the higher symmetry of space group R3m.", "The crystal's strongest bonds, judged by their lengths, formed layers before its relaxation, and now form a three-dimensional network."]}, "run_times": {"this_property": ["HSE06 single point with band energies (10 atoms, 25 k-points, bands at 5 k-points): 34 s on 16 vCPUs (Intel Xeon).", "r²SCAN+rVV10 single point with independent-particle optics (10 atoms, 4×4×4 k-mesh, 105 bands, k·p interpolation between the k-points): 31 s on 4 vCPUs (AMD EPYC).", "r²SCAN+rVV10 single point with independent-particle optics (10 atoms, 4×4×4 k-mesh, 1 k-point for the optics, 26 empty bands): 37 s on 4 vCPUs (AMD EPYC).", "Together these used 14 vCPU-minutes."]}}